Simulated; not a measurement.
{"formula": "C7H13BF3N", "space_group": "P2_1/m", "property": "orbital make-up of the electronic states", "method": {"name": "r²SCAN+rVV10, with Löwdin's projections of the states", "program": "our DFT code", "known_error": "In our tests on 61 crystals, our DFT code and VASP agreed within 0.05 eV on a centre and 1 point on a share nine times in ten, but another choice of orbitals often changes a share by 10 to 60% of itself, and typically moves a centre by 0.1 eV, or by 0.3 for an early metal's d and 0.7 for a metal's p."}, "notes": ["Our DFT code projects the states on free atoms' orbitals, made orthogonal by Löwdin's method, and our own script averages over energy, so counts and shares are approximate.", "A shell's centre is the mean energy of the middle 80% of its filled states, over all its element's atoms, and its marks are the means around their 10% and 90% points. Its count includes its share of the bonds, so a formally empty shell has one too.", "What a shell has below the lowest energy that is counted, as in the 2s bands of N, O and F, is left out, so its count can be short.", "Energies are from the valence-band top, and states are counted down to −12 eV. A shell may have gaps between its marks, so its centre is a mean and needn't be a level. Weight in a distant band can pull a mark far out, and the centre too.", "The shares of the highest filled and the lowest empty state are means over any states that are degenerate with them. Those within 0.3 eV can differ, since a flatter band nearby can outweigh that state.", "The remaining notes are on the crystal's structure and ground state.", "In a crystal of molecules, the gap in r²SCAN+rVV10 was typically 35 to 45% narrower than by G₀W₀ in our tests."], "caution": "Some of these results are doubtful; see the notes after them.", "values": {"filled_shells": {"C 2p": {"electrons_per_atom": 3.0, "centre_eV": -3.13, "lower_mark_eV": -7.4, "upper_mark_eV": -0.3}, "H 1s": {"electrons_per_atom": 0.7, "centre_eV": -3.6, "lower_mark_eV": -8.7, "upper_mark_eV": -0.4}, "B 2p": {"electrons_per_atom": 0.9, "centre_eV": -5.18, "lower_mark_eV": -7.2, "upper_mark_eV": -3.1}, "N 2p": {"electrons_per_atom": 3.3, "centre_eV": -4.57, "lower_mark_eV": -9.2, "upper_mark_eV": -0.6}, "F 2p": {"electrons_per_atom": 5.6, "centre_eV": -3.12, "lower_mark_eV": -5.9, "upper_mark_eV": -1.6}}, "shares_within_0.3_eV_of_the_valence_band_top_percent": {"C 2p": 61, "H 1s": 23, "N 2p": 10, "F 2p": 4, "B 2p": 1, "the rest": 2}, "shares_within_0.3_eV_of_the_conduction_band_bottom_percent": {"H 1s": 38, "C 2p": 19, "B 2p": 1, "N 2p": 1, "the rest": 40}, "shares_of_the_highest_filled_state_percent": {"C 2p": 60, "H 1s": 19, "N 2p": 11, "F 2p": 6, "B 2p": 1, "the rest": 2}, "shares_of_the_lowest_empty_state_percent": {"H 1s": 47, "C 2p": 11, "B 2p": 1, "the rest": 41}}, "structure": {"cell": {"a": 5.832, "b": 8.552, "c": 7.698, "beta": 95.59}, "sites": [["C", "2e", 0.0274, 0.25, 0.1166], ["C", "2e", 0.1075, 0.25, 0.3128], ["C", "2e", 0.8969, 0.25, 0.4162], ["C", "4f", 0.2482, 0.6051, 0.6334], ["C", "4f", 0.322, 0.6074, 0.8306], ["H", "2e", 0.9497, 0.25, 0.5561], ["H", "4f", 0.0856, 0.1468, 0.051], ["H", "4f", 0.1495, 0.4989, 0.6006], ["H", "4f", 0.2124, 0.1465, 0.3458], ["H", "4f", 0.2559, 0.5066, 0.8957], ["H", "4f", 0.3989, 0.6033, 0.5596], ["H", "4f", 0.5084, 0.6093, 0.8596], ["B", "2e", 0.6927, 0.25, 0.8779], ["N", "2e", 0.7693, 0.25, 0.0859], ["F", "2e", 0.4542, 0.25, 0.8539], ["F", "4f", 0.2166, 0.6159, 0.1909]], "relaxed_in": "r²SCAN+rVV10", "starting_structure": "a measured one from the Crystallography Open Database"}, "ground_state": {"method": "r²SCAN+rVV10", "program": "our DFT code", "energy_above_hull_meV_per_atom": 90, "magnetic_order": "none"}, "notes_on_the_results": {"notes": ["The rest of the states lies in shells that aren't named, such as most elements' outer s, or in no orbital, as between the atoms. At the conduction-band bottom it is so large that the named shells are a poor description.", "The remaining notes are on the crystal's structure and ground state.", "Its volume ends 11% smaller than in the measured structure from which it began. The calculation leaves out thermal and zero-point expansion."]}, "run_times": {"this_property": ["Our DFT code, r²SCAN+rVV10 single point with density of states (50 atoms, 60 k-points, 560-point k-mesh for the density of states): 52 s on 16 vCPUs (AMD EPYC)."]}}